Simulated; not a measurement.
{"formula": "Y2CBi", "space_group": "P6_3/mmc", "property": "plasma frequency and Fermi velocity", "method": {"name": "r²SCAN", "program": "The DFT code and BoltzTraP2 26.3.1", "known_error": "In our tests on 28 metals, its plasma frequencies missed the measured ones by 13% in the median and were mostly too high, most of all in the magnets Fe and FeSn, at 1.7 and 2.6 times the measured."}, "notes": ["BoltzTraP2 interpolated the bands from 3996 irreducible k-points. The sums over the Fermi surface are at 300 K, without spin–orbit coupling. The plasma frequency is Drude's, unscreened. All electrons are taken to have one mean free path λ, which isn't calculated. Correlations that make electrons heavier are left out."], "values": {"plasma_frequency_eV": 4.09, "rms_fermi_velocity_1e5_m_per_s": 7.32, "resistivity_times_mean_free_path_1e-16_ohm_m2": 25.3, "lowest_plasma_frequency_eV": 1.02, "highest_plasma_frequency_eV": 4.96, "resistivity_times_mean_free_path_along_best_axis_1e-16_ohm_m2": 17.5, "resistivity_times_mean_free_path_along_worst_axis_1e-16_ohm_m2": 225}, "structure": {"cell": {"a": 3.691, "c": 15.451}, "sites": [["Y", "4f", "1/3", "2/3", 0.5852], ["C", "2a", 0, 0, 0], ["Bi", "2c", "1/3", "2/3", 0.25]], "relaxed_in": "r²SCAN", "starting_structure": "a calculated one from the Open Quantum Materials Database"}, "ground_state": {"method": "r²SCAN", "program": "dft", "energy_above_hull_meV_per_atom": 58, "magnetic_order": "none"}, "notes_on_the_results": {"notes": ["The plasma frequency is 4.96 eV in the ab plane and 1.02 along c, with a root mean square of 4.09. On their own k-mesh, these sums have 0.27 states per eV and atom at the Fermi level.", "The resistivity times λ is 17.5 × 10⁻¹⁶ Ω m² in the ab plane and 225 along c, with a harmonic mean of 25.3."]}, "run_times": {"this_property": ["r²SCAN single point with band energies, 2 runs (8 atoms, 363 k-points): 11 s (bands at 42 k-points) and 16 s (bands at 111 k-points) on 4 vCPUs (Intel Xeon).", "r²SCAN single point with band energies, 10 runs (8 atoms, 363 k-points): from 7 s (bands at 260 k-points) to 47 s (bands at 1,998 k-points) on 16 vCPUs (Intel Xeon), summing to 3.0 min.", "BoltzTraP2, band interpolation and Boltzmann transport, 5 runs (8 atoms): from 7 s (5 bands, 42 irreducible k-points) to 27 s (6 bands, 1,575 irreducible k-points) on 4 vCPUs, summing to 59 s.", "BoltzTraP2, band interpolation and Boltzmann transport (8 atoms, 6 bands, 3,996 irreducible k-points): 83 s on 32 vCPUs (AMD EPYC).", "Together these used 99 vCPU-minutes."]}}